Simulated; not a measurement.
{"formula": "Ta6Nb", "space_group": "R-3", "property": "Bader charges", "method": {"name": "r²SCAN, with Bader's analysis of the density", "program": "our DFT code", "known_error": "In our tests on over 100 crystals, our DFT code's and VASP's mean charges of an element differed by 0.01 e in the median, and by about 0.3 e at most, in perchlorates, where our DFT code's match a calculation with all the electrons."}, "notes": ["A Bader charge is not an oxidation state: in a salt it's usually smaller, and in an alloy it also counts how the atoms share the space.", "Our own script averages the atoms' charges, and gives any maximum of the density on a bond between two like atoms of a non-metal or metalloid to those atoms.", "Electrons between the atoms, as in an electride, count as an atom's unless the density has a maximum there.", "The values leave out spin–orbit coupling."], "structure": {"cell": {"a": 12.365, "c": 2.863}, "sites": [["Ta", "18f", 0.0476, 0.2382, 0.6743], ["Nb", "3a", 0, 0, 0]], "relaxed_in": "r²SCAN", "starting_structure": "a calculated one from the Alexandria database"}, "values": {"mean_charges_e": {"Ta": -0.02, "Nb": 0.14}, "mean_basin_volumes_Å3": {"Ta": 18.2, "Nb": 17.1}}, "ground_state": {"method": "r²SCAN", "program": "our DFT code", "energy_above_hull_meV_per_atom": 7, "magnetic_order": "none"}, "run_times": {"this_property": ["Our DFT code, r²SCAN single point with Bader charges (7 atoms, 864 k-points): 30 s on 4 vCPUs (AMD EPYC)."]}}